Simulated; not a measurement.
{"formula": "HoSF", "space_group": "P4/nmm", "property": "electric field gradients and quadrupole couplings", "method": {"name": "r²SCAN", "program": "our DFT code", "known_error": "In our tests on 74 crystals, 83 quadrupole couplings of various elements lay typically 10% from the measured ones, and within 25% four times in five, though small ones can be far off."}, "notes": ["The gradients are for atoms at rest. Vzz is the tensor's principal value of largest size. A coupling is the size of eQVzz/h, for the isotope's tabulated quadrupole moment Q (Stone, IAEA, INDC(NDS)-0833, 2021).", "Any hyperfine field from the 4f moments of Ho is left out.", "The remaining notes are on the crystal's structure and ground state.", "Ho is calculated as trivalent, with its 4f electrons held in the core, so their moment and levels are left out. Its PAW file is pslibrary's, regenerated with an added f projector that was set by agreement with VASP.", "The gap in r²SCAN is typically 20 to 30% too narrow, by our tests."], "caution": "The crystal's structure or ground state is in some doubt; see the notes after the results.", "values": {"sites": {"Ho": {"Vzz_1e21_V_per_m2": null}, "S": {"Vzz_1e21_V_per_m2": -2.66, "asymmetry": 0.0, "Vzz_axis": "along c (towards a neighbouring Ho)", "isotope": "33S", "quadrupole_coupling_size_MHz": 4.46, "highest_NQR_line_MHz": 2.23}, "F": {"Vzz_1e21_V_per_m2": 1.49, "asymmetry": 0.0}}}, "structure": {"origin_choice": 2, "cell": {"a": 3.743, "c": 6.776}, "sites": [["Ho", "2c", 0.25, 0.25, 0.226], ["S", "2c", 0.25, 0.25, 0.6453], ["F", "2a", 0.75, 0.25, 0]], "relaxed_in": "r²SCAN", "starting_structure": "a measured one from the Crystallography Open Database"}, "ground_state": {"method": "r²SCAN", "program": "our DFT code", "energy_above_hull_meV_per_atom": 0, "magnetic_order_without_4f_moments": "none"}, "notes_on_the_results": {"notes": ["In 10²¹ V/m², Vzz comes out as +5.16 (asymmetry 0.00) at Ho. That isn't given as a value, since the 4f electrons are frozen as a round shell, which leaves out their own gradient.", "By Löwdin's projections, S's p orbital along the axis of Vzz holds 1.63 electrons, and the two across it 1.57 each on average. These counts move charge from anions to cations, so they compare only between sites with like neighbours, and to about 0.03 electron. In our tests an imbalance of under 0.2 electron followed the gradient poorly.", "The remaining notes are on the crystal's structure and ground state.", "Learned potentials relaxed some other structures of this formula and put them higher, and DFT didn't calculate them, so one may still be lower."]}, "run_times": {"this_property": ["Our DFT code, r²SCAN single point with electric field gradients (6 atoms, 384 k-points): 6 s on 4 vCPUs (AMD EPYC).", "Our DFT code, r²SCAN single point (6 atoms, 384 k-points): 6 s on 4 vCPUs (AMD EPYC).", "Together these used 48 vCPU-seconds."]}}